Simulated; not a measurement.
{"formula": "Ga7AlO12", "space_group": "P-1", "property": "point defect", "of": {"defect": "interstitial Ga"}, "method": {"name": "r²SCAN supercell at one k-point, searched from several starting structures in PBEsol, relaxed in VASP, given its energies by single points in our DFT code, corrected for its size, and set against HSE06's band edges", "program": "VASP 6.6.1 for the supercells' structures, with our DFT code for their energies, our DFT code for the band edges and the permittivity, and pydefect 0.10.1 for the correction", "known_error": "This sort of defect wasn't checked systematically, but donors' levels deeper than 0.1 eV were 0.4 eV from measured ones on average, and anion vacancies' 0.6 eV; formation energies were 0.5 eV off for Schottky and Frenkel pairs, nearly all in halides, and a like calculation of neutral oxygen vacancies was 0.8 eV off. All those tests but the oxygen vacancies' had VASP's energies for the supercells, and not our DFT code's. The cells weren't relaxed again in our DFT code, which would usually change the energies only slightly."}, "notes": ["Charges from +3 to +1 were calculated, in a supercell of 120 atoms whose images lie 9.7 Å apart. There, at one mean-value k-point, away from Γ, VASP relaxed eight defect structures with PBEsol, and then, with r²SCAN, the best at each charge that the defect held. A relaxation stops, often at its first step in the second functional, once it is predicted to gain under 4 meV more in the first or 8 meV in the second, and that gain is counted. One that runs out of steps may have up to 50 meV left. The size correction (after Kumagai and Oba) uses a static permittivity of 9.6 to 12.1 by axis.", "The remaining notes are on the crystal's structure and ground state.", "The gap in r²SCAN is typically 20 to 30% too narrow, by our tests."], "caution": "Some of these results are doubtful; see the notes after them.", "values": {"host_band_gap_eV": 4.38, "stable_charges": null, "transition_levels": [{"charges": "+3/+1", "above_valence_band_eV": null, "below_conduction_band_eV": null}], "formation_energy_with_fermi_level_at_valence_band_top_eV": {"+3": -5.71, "+1": 1.6}, "formation_energy_with_fermi_level_in_mid_gap_eV": 0.85, "growth_for_these_energies": {"favours_the_defect": "most", "chemical_potentials_from_elements_at_0_K_eV": {"Ga": -0.18}, "in_equilibrium_with": ["solid Al₂O₃ from the Materials Project", "solid GaO from our own calculations"]}, "opposite_growth": {"chemical_potentials_from_elements_at_0_K_eV": {"Ga": -3.57}, "in_equilibrium_with": ["O₂ gas at 1000 K and 1 bar", "solid Al₂O₃ from the Materials Project"], "adds_to_formation_energy_eV": 3.39}}, "structure": {"cell": {"a": 7.48, "b": 7.593, "c": 8.363, "alpha": 72.73, "beta": 75.3, "gamma": 67.4}, "sites": [["Ga", "2i", 0.0273, 0.291, 0.2881], ["Ga", "2i", 0.0935, 0.0899, 0.7048], ["Ga", "2i", 0.1635, 0.6586, 0.0444], ["Ga", "2i", 0.2259, 0.4576, 0.4614], ["Ga", "2i", 0.2768, 0.0415, 0.0368], ["Ga", "2i", 0.3427, 0.8434, 0.4545], ["Ga", "2i", 0.4102, 0.4113, 0.7969], ["Al", "2i", 0.4709, 0.21, 0.2102], ["O", "2i", 0.0376, 0.3103, 0.5267], ["O", "2i", 0.0516, 0.276, 0.0557], ["O", "2i", 0.1235, 0.8831, 0.618], ["O", "2i", 0.1249, 0.8677, 0.1315], ["O", "2i", 0.197, 0.4721, 0.6954], ["O", "2i", 0.2207, 0.4358, 0.2195], ["O", "2i", 0.2924, 0.0622, 0.2753], ["O", "2i", 0.3099, 0.0189, 0.8047], ["O", "2i", 0.3752, 0.6338, 0.3697], ["O", "2i", 0.3802, 0.6229, 0.878], ["O", "2i", 0.4496, 0.2231, 0.4359], ["O", "2i", 0.4619, 0.1936, 0.9779]], "relaxed_in": "r²SCAN", "starting_structure": "an ordered model of a disordered alloy, made by putting other elements into a structure from the Materials Project or the Crystallography Open Database and relaxing it with the learned potential PET-OMat"}, "ground_state": {"method": "r²SCAN", "program": "our DFT code", "energy_above_hull_meV_per_atom": 2, "magnetic_order": "none"}, "notes_on_the_results": {"notes": ["Aligned by the mean electrostatic potential, HSE06's valence-band top lies 0.85 eV below r²SCAN's, and its conduction-band bottom 0.31 eV above r²SCAN's, whose gap is 3.21 eV with the supercell's settings. Unless it is said below, a deep level stays put while those edges move, so its depth changes by that edge's shift.", "The formation energies and levels are from single points in our DFT code with r²SCAN, at the same k-point, on the structures that VASP relaxed: the perfect cell's and the defect's at charges of +3, +2 and +1, and also as the trapped electron distorts it. The elements' energies are our DFT code's too, as the chemical potentials are. The structures, the spins, the orbitals that decide which states count, the band masses and the relaxation that follows a capture are VASP's. So are r²SCAN's own gap and band edges above.", "At a charge of +3, it has 4 O at 1.73 to 1.91 Å, and one Ga atom has moved 1.5 Å away from it. At a charge of +1, it has 3 O at 1.83 to 2.04 Å.", "These energies put the crystal 2 meV per atom above its competing phases of other formulas, which is within the functional's error, so it is taken as level with them, which narrows the chemical potentials' range or fixes them. From its element at 0 K, whatever else that would form, it costs 0.18 eV less.", "No run was made at a negative charge, since the search stops where PBEsol shows no level of the defect's own for more electrons, so such a state isn't ruled out.", "No charge more negative than +1 was calculated. The defect may rearrange again to take more carriers, so which of those are stable isn't known.", "These numbers aren't settled, and are only for information. With the Fermi level at the valence-band top, the formation energy came out at 5.94 eV at a charge of 0.", "With the Fermi level at the valence-band top, the formation energy is −1.79 eV at a charge of +2. By these runs that charge is never stable.", "O₂ is taken as no richer than at 1000 K and 1 bar, and all else is at 0 K. With the Fermi level less than 1.90 eV above the valence-band top its energy is below zero, so it would form until it had pushed the Fermi level back.", "The size correction reaches 1.7 eV, so the energy at a charge of +3 is less sure. Only its likeliest places were calculated, so a lower one may have been missed. Only the nearest neighbours are listed, so longer bonds may be left out. HSE06 often makes so wide a gap too narrow, by a few tenths of an eV or, in the widest, by over 2 eV, so levels may lie further from one edge or both than is given, and one just inside the true gap may be missed. The edges' error also passes into the formation energies of charged states, and of those with a shallow or localised carrier.", "At some charges this defect may be lower with a carrier that traps itself beside it, since such a trap wasn't sought at every charge. So the values that this is likeliest to change aren't given, and the others are for the structures that were found."]}, "run_times": {"this_property": ["Our DFT code, r²SCAN single point, 6 runs: from 16 s (40 atoms, 3×3×3 k-mesh) to 1.8 min (121 atoms, 1 k-point, spin-polarised, charged cell) on 4 vCPUs, summing to 6.2 min.", "Our DFT code, HSE06 single point with band energies (40 atoms, 18 k-points, bands at 1 k-point): 4.1 min on 16 vCPUs (AMD EPYC).", "Our DFT code, r²SCAN single point with band energies (40 atoms, 48 k-points, bands at 4 k-points): 19 s on 16 vCPUs (AMD EPYC).", "Our DFT code, r²SCAN single point with band energies (40 atoms, 48 k-points, bands at 13 k-points): 63 s on 4 vCPUs (Intel Xeon).", "Our DFT code, r²SCAN DFPT Γ-point phonons, permittivity and Born charges with their ground state (40 atoms, 3×3×3 k-mesh, further k-points of its own for the field's response): 4.3 min on 16 vCPUs (AMD EPYC).", "pydefect, finite-size charge corrections, 15 runs: 1 to 5 s each on 4 vCPUs, summing to 41 s.", "Its runs, timed or not, include those on the perfect crystal, and any on an element, but not those behind its hull of competing phases."]}}